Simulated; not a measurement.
{"formula": "C14H16CdN2O6", "space_group": "P2_1/c", "property": "refractive index and optical absorption", "method": {"name": "r²SCAN+rVV10 by independent particles, moved to HSE06's gap, without excitons, local fields, phonons or spin–orbit coupling", "program": "dft", "known_error": "In our tests on 54 crystals with direct gaps over 1.2 eV, it missed the refractive index measured below the gap by 3% on average, while Abbe numbers were about a quarter too high, and absorption near the edge was often only half the measured."}, "notes": ["Local fields would lower the index and the absorption most for light polarised perpendicular to its layers. In our tests on four layered semiconductors, that index less the one within the layers was 0.2 to 0.6 too high, so a large birefringence may be half the real one, and a small one many times too small or of the wrong sign.", "The remaining notes are on the crystal's structure and ground state.", "The gap in r²SCAN+rVV10 is typically 20 to 30% too narrow, by our tests."], "values": {"refractive_index_at_long_wavelengths": 1.7, "electronic_permittivity": 2.89, "refractive_index_at_589_nm": 1.73, "refractive_index_at_589_nm_by_polarisation": {"along b": 1.63, "at 15° from a": 1.74, "at 49° from c": 1.83}, "birefringence_at_long_wavelengths": 0.177, "birefringence_at_589_nm": 0.198, "abbe_number": 32, "onset_of_direct_absorption_at_1_per_μm_eV": 4.9, "onset_above_band_gap_eV": 0.05, "onset_of_direct_absorption_at_10_per_μm_eV": 5.02, "direct_absorption_at_589_nm_per_μm": 0, "efficiency_of_an_ideal_solar_cell_0.5_μm_thick_by_direct_absorption_percent": 0.0}, "structure": {"cell": {"a": 9.311, "b": 8.583, "c": 10.995, "beta": 124.15}, "sites": [["N", "4e", 0.2753, 0.0642, 0.0589], ["H", "4e", 0.023, 0.1495, 0.2214], ["H", "4e", 0.0963, 0.5162, 0.8029], ["H", "4e", 0.1795, 0.0513, 0.6412], ["H", "4e", 0.1687, 0.1709, 0.8582], ["H", "4e", 0.2781, 0.7035, 0.3427], ["H", "4e", 0.2987, 0.0398, 0.5614], ["H", "4e", 0.4015, 0.537, 0.7638], ["H", "4e", 0.4511, 0.2297, 0.415], ["Cd", "2a", 0, 0, 0], ["C", "4e", 0.141, 0.6611, 0.0281], ["C", "4e", 0.2591, 0.5263, 0.1227], ["C", "4e", 0.2885, 0.1477, 0.9632], ["C", "4e", 0.4034, 0.6644, 0.3698], ["C", "4e", 0.4154, 0.5761, 0.2689], ["C", "4e", 0.4197, 0.0305, 0.1899], ["C", "4e", 0.4468, 0.2018, -0.0043], ["O", "4e", 0.1012, 0.0635, 0.2402], ["O", "4e", 0.0961, 0.6698, 0.8966], ["O", "4e", 0.094, 0.7464, 0.5881]], "relaxed_in": "r²SCAN+rVV10", "starting_structure": "a measured one from the Crystallography Open Database"}, "ground_state": {"method": "r²SCAN+rVV10", "program": "dft", "energy_above_hull_meV_per_atom": 144, "magnetic_order": "none"}, "notes_on_the_results": {"notes": ["Every transition is moved up by 1.14 eV, which makes the least direct gap 4.86 eV, as in HSE06. That is also its band gap, to within 0.02 eV.", "The transition across r²SCAN+rVV10's least direct gap, at Γ, is weak: its Kane energy 2|p|²/m is 0.02 eV, as a mean over polarisations. The first transition at that point whose mean Kane energy is 1 eV or more lies 1.07 eV higher.", "Some polarisation reaches 1 per μm at 4.89 eV, and at 4.98 eV all of them do, a spread of 0.09 eV. The first polarisation lies at 16° from c and the last at 9° from a, 81° apart.", "Up to 12 eV, the mean ε₂, smoothed by 0.1 eV, has 5 peaks, of which the lowest in energy and the most prominent are 1.4 at 5.3 eV, 2.9 at 6.1 eV, 3.7 at 6.8 eV and 2.1 at 7.5 eV.", "The onsets share the error of HSE06's gap. In our tests on crystals other than halides to which it gave 4 to 6 eV, HSE06 missed 14 measured band gaps by 0.4 eV on average, nearly always too narrow, and 28 edges of absorption by as much, either way."]}, "run_times": {"this_property": ["HSE06 single point with band energies (78 atoms, 8 k-points, bands at 5 k-points): 32 s on 32 vCPUs (AMD EPYC).", "r²SCAN+rVV10 single point with independent-particle optics (78 atoms, 24 k-points, 319 bands, k·p interpolation between the k-points): 67 s on 16 vCPUs (AMD EPYC).", "r²SCAN+rVV10 single point with independent-particle optics (78 atoms, 24 k-points, 1 k-point for the optics, 115 empty bands): 37 s on 16 vCPUs (AMD EPYC).", "Together these used 45 vCPU-minutes."]}}